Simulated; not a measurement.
{"formula": "TlFe(AsO4)2", "space_group": "I-4m2", "property": "magnetic ordering temperature, exchange couplings and magnons", "method": {"name": "r²SCAN+U (U = 2.5 eV on Fe) fit to collinear orders' energies, with a classical Monte Carlo", "program": "The DFT code and UppASD 6.0.2", "known_error": "On oxides and fluorides with a U it was mostly too low, and came within a quarter of the measured ordering temperature for 7 of 9 in our first test but only 1 of 11 in a second, where it gave 0.1 to 2 times the measured one, and it was far too high for a ferromagnetic iodide."}, "notes": ["The couplings are from the energies of collinear orders, with the relaxed crystal held. 6 runs were made, in cells of up to 24 atoms. The k-meshes have 32 to 36 points.", "They are fitted to E = −Σ J e·e over pairs of unit vectors, so a positive J favours parallel spins. There are 3 couplings, out to 6.8 Å, which take in those of longer bonds. They have as many terms as there are energies, so nothing tests the fit.", "The magnons are from linear spin-wave theory without anisotropy.", "The Curie–Weiss temperature is much rougher than an ordering temperature, and can have the wrong sign where couplings compete.", "A coupling's neighbours are the number of such pairs that an atom of its first site has, on average.", "With the same couplings, quantum spins S would have mean-field and Curie–Weiss temperatures (S + 1)/S times as large as these classical ones.", "With a U the couplings and magnons may still be too strong. Classical spins order too low, which can hide that in the temperature.", "The values leave out spin–orbit coupling.", "The remaining notes are on the crystal's structure and ground state.", "In our tests on oxides, the gap in r²SCAN with a U missed measured ones by 0.5 eV on average, and was about as often too wide as too narrow.", "r²SCAN+U can choose the wrong magnetic order, or give one to a crystal that really has none."], "structure": {"cell": {"a": 6.809, "c": 6.17}, "sites": [["Tl", "2a", 0, 0, 0], ["Fe", "2c", 0, 0.5, 0.25], ["As", "2b", 0, 0, 0.5], ["As", "2d", 0, 0.5, 0.75], ["O", "8i", 0.1918, 0, 0.6757], ["O", "8i", 0.3222, 0, 0.0596]], "relaxed_in": "r²SCAN+U (U = 2.5 eV on Fe)", "starting_structure": "a calculated one from the Alexandria database"}, "values": {"neel_temperature_K": 43, "mean_field_temperature_K": 70, "curie_weiss_temperature_K": -66, "model_keeps_the_order": true, "magnon_bandwidth_meV": 7.6, "fastest_magnon_speed_km_per_s": 5.2, "slowest_magnon_speed_km_per_s": 1.4, "mean_spins_with_what_they_induce_μB": {"Fe": 5.0}, "chief_couplings": [{"pair": "Fe–Fe", "distance_Å": 5.72, "neighbours": 8, "spins": "half opposed", "J_meV": -0.07}, {"pair": "Fe–Fe", "distance_Å": 6.17, "neighbours": 2, "spins": "parallel", "J_meV": 0.38}, {"pair": "Fe–Fe", "distance_Å": 6.81, "neighbours": 4, "spins": "opposed", "J_meV": -4.34}]}, "ground_state": {"method": "r²SCAN+U", "program": "dft", "energy_above_hull_meV_per_atom": 91, "magnetic_order": "antiferromagnetic"}, "notes_on_the_results": {"notes": ["All of one atom's couplings add up to: Fe +18.1 meV. In such a sum each counts as positive where it favours this order. In the model, parallel spins lie 18 meV per spin above this order, with the structure held.", "In the model this order is stable against every small turn, so no spiral, canting or other order lies lower."]}, "run_times": {"this_property": ["r²SCAN+U single point, 6 runs (24 atoms, spin-polarised): from 27 s to 43 s (both of those: 32 k-points) on 4 vCPUs (Intel Xeon), summing to 3.5 min.", "UppASD, classical Heisenberg Monte Carlo temperature scan with the model's ground state and spin waves (2 spins and 14 couplings per cell, supercells of some thousands of spins): 24 s on 16 vCPUs (AMD EPYC).", "Together these used 20 vCPU-minutes."]}}